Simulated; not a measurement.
{"film": "amorphous In–Ga–Zn oxide (In:Ga:Zn = 1:1:4)", "defect": "an oxygen vacancy", "method": "Plane-wave PAW DFT in VASP 6.6.1, with the potentials In_d, Ga_d_GW, Zn, O and H, at 450 eV, in a periodic amorphous cell of about 72 metal atoms, made self-consistent at the one k-point (¼, ¼, ¼). Each run begins with a rough one in PBEsol, which in a charged cell gives a BRMIX warning, as it starts from neutral atoms. Every run is a single point at a structure that r²SCAN relaxed in our DFT code, in a cell that a learned potential had quenched. A defect's structure is a minimum from a search about one site. It needn't be the lowest there, nor its charge the stable one. The cell has one defect for about 100 O, and a uniform background cancels any charge. Its O are matched to the perfect film's by the least movement, which also names any vacant site, and a distance from the defect is from the nearest of that site and its H. r²SCAN and LAK are meta-GGAs, and HSE06 is a screened hybrid. A quadrupole coupling, as NMR sees it, is C_Q = eQV_zz/h, where V_zz is the largest principal value in size of the electric field gradient at the nucleus, with the atoms at rest and no spin. η is that tensor's asymmetry, from 0 to 1, and near 1 the sign of C_Q means little. Q is 2.85783 for ²H, −25.58 for ¹⁷O, 772 for ¹¹⁵In, 107 for ⁷¹Ga and 122 for ⁶⁷Zn, in mb (Pyykkö, Mol. Phys. 116, 1328, 2018), the last good to 8%. The cores are frozen, so their polarisation is left out. The atoms described are any H, any hydroxyl's O, the nearest metal to any H on metal and, where electrons are trapped, the nearby metal or pair of metals whose spheres gain most s electrons in r²SCAN. Beside an H, those must also match the metals that hold the electrons in our DFT code. If that leaves no O or no metal, the most changed one is added, which is that within 4 Å whose 1s level the defect moves most, up or down. In, Ga and Zn count as bonded to O within 2.65, 2.35 and 2.5 Å, and to H within 2.45, 2.2 and 2.25, and H to O within 1.3.", "film's_making": "The film is modelled by 6 cubic, periodic and stoichiometric cells of 156 atoms, with no surface and no hydrogen of their own. A learned potential cooled each from a melt, at 10 K/ps from 1,900 to 700 K, at no pressure. 2 more of this film's cells were dropped for beginning to crystallise. r²SCAN relaxed the cells to zero pressure, though a cube keeps a shear stress of about 1 GPa, and aged them: it put a vacancy (neutral, and +2) or a proton at each O, or a hydride beside each metal atom, relaxed, undid that and relaxed again, and kept any form that was over 0.04 eV lower with no O–O or metal–metal bond. A wider search can still find lower ones. A sputtered or ALD film isn't made so, and its structure may differ.", "known_errors": "Against PySCF's r²SCAN with all electrons in 11 small molecules, the gradients at In, Ga and Zn were on average 10 to 12% too small with the usual potentials, and 2 to 4% with semicore ones, which free the next s and p shells. With either they were about 4% too small at O, and 3% too large at H. In four cells of amorphous InGaZnO₄, semicore potentials raised In's by 10%, Ga's by 9% and Zn's by 4%. No value here is corrected for that. In five defects' cells with the usual potentials, a cutoff of 600 eV or four k-points moved an element's in r²SCAN by under 1% on average. No larger cell was tried, and no second code has repeated a film.", "lab_check": "Against seven measured couplings of Zn, Ga and O in crystalline oxides and hydroxides, r²SCAN's median miss was 20%, which misses our bar of 15%, LAK's 20% and HSE06's 18%. r²SCAN's were 20 to 26% too small at three Ga, 43% at the one Zn, and up to 17% too large at three O. With semicore potentials, which we tried afterwards, its median miss was 18%. We found none at In or H, or in a film.", "series": "Quadrupole couplings: oxygen vacancies in amorphous In–Ga–Zn oxide (In:Ga:Zn = 1:1:4)", "cell": {"name": "cell 3, site 113", "atoms_with_no_defect": "In12 Ga12 Zn48 O84", "side_Å": 12.46, "film's_density_g/cm³": 5.7}, "charge": "0", "metals_about_the_vacant_site_in_the_perfect_film": "GaZn3", "atoms_within_4_Å_of_the_defect_or_described_below,_by_their_numbers_in_this_cell,_xyz_in_Å": "the vacant site: 0.00 0.00 0.00; Zn 41: 1.14 -0.03 -1.01; Ga 13: -1.28 0.28 -0.83; Zn 65: 1.17 0.29 1.80; O 121: 1.29 -1.55 1.37; Zn 40: -0.52 -2.05 1.49; O 134: 2.52 0.64 0.32; O 78: -2.24 1.56 0.39; O 84: -0.59 1.27 2.41; Zn 64: -0.66 2.67 0.73; O 72: 1.45 2.00 -1.69; O 87: -0.91 -2.87 -0.35; O 152: -2.15 -1.06 1.87; O 82: 1.78 -1.55 -2.02; O 124: -2.85 -0.74 -1.08; O 108: -1.60 1.70 -2.16; Zn 54: 0.81 -3.03 -1.20; Ga 22: -2.41 0.74 2.26; Zn 43: 2.29 2.58 0.03; O 81: 1.09 3.14 1.43; Zn 51: -3.33 -1.80 0.59; Zn 57: -2.32 -2.53 -1.77", "about_this_form": ["The film doesn't go back once this defect is undone, so its changes include a lasting rearrangement."], "nuclei": [{"nucleus": "¹⁷O of atom 84", "is": "the most changed O within 4 Å", "neighbours_(and_how_many_O_each_metal_has)": "Ga at 1.90 Å (5 O), In at 2.10 Å (6 O), Zn at 2.11 Å (4 O), Zn at 2.20 Å (4 O)", "from_the_defect_Å": 2.79, "in_the_perfect_film": "Ga at 1.83 Å (5 O), Zn at 1.95 Å (4 O), In at 2.06 Å (6 O)", "moved_from_there_Å": 0.73, "in_the_perfect_film_in_r²SCAN": {"C_Q_MHz": -4.31, "η": 0.83}, "C_Q_MHz": {"r²SCAN": 3.39, "LAK": 3.19, "HSE06": 3.53}, "η": {"r²SCAN": 0.79, "LAK": 0.8, "HSE06": 0.78}}, {"nucleus": "⁷¹Ga of atom 13", "is": "a metal with a share of the trapped electrons", "neighbours": "O at 1.89, 1.97 and 2.01 Å; nearest metal Zn at 2.45 Å", "from_the_defect_Å": 1.55, "in_the_perfect_film": "O at 1.78, 1.82, 1.89 and 1.92 Å; nearest metal In at 2.88 Å", "moved_from_there_Å": 0.39, "s_electrons_gained_in_r²SCAN": 0.14, "in_the_perfect_film_in_r²SCAN": {"C_Q_MHz": -23.1, "η": 0.85}, "C_Q_MHz": {"r²SCAN": -33.2, "LAK": -34.8, "HSE06": -34.8}, "η": {"r²SCAN": 0.5, "LAK": 0.48, "HSE06": 0.49}}], "other_atoms_within_4_Å": {"columns": "the atom (and its neighbours), its distance from the defect in Å, C_Q in MHz in the perfect film in r²SCAN, the same here in r²SCAN, LAK and HSE06, and η here in r²SCAN", "rows": ["Zn 41 (3 O, was 4 O) 1.52 -24.8 24.5 25.3 25.5 0.35", "Zn 65 (4 O) 2.17 -20.8 -25.0 -25.3 -25.8 0.62", "O 121 (InZn2, was InZn3) 2.44 4.36 4.62 4.32 4.81 0.93", "Zn 40 (4 O, was 5 O) 2.58 22.3 30.6 31.2 30.7 0.66", "O 134 (GaZn3) 2.62 -2.92 -3.71 -3.56 -3.86 0.66", "O 78 (InGa2Zn) 2.76 1.26 -1.07 -0.95 -1.20 0.48", "Zn 64 (4 O) 2.84 47.0 53.4 54.4 53.4 0.29", "O 72 (InZn3) 2.99 -2.97 -2.14 2.07 -2.31 0.98", "O 87 (Zn4) 3.03 2.57 -2.58 -2.53 -2.58 0.93", "O 152 (GaZn3) 3.04 -2.44 -2.51 -2.40 -2.59 0.43", "O 82 (Zn4) 3.11 -2.68 2.75 2.53 2.88 0.26", "O 124 (GaZn3) 3.14 2.72 3.03 2.85 3.15 0.63", "O 108 (In2GaZn) 3.18 -2.29 -1.56 -1.50 -1.57 0.49", "Zn 54 (4 O) 3.36 -18.2 -18.2 -18.5 -18.9 0.30", "Ga 22 (5 O) 3.39 25.6 -19.5 -19.6 -20.4 0.74", "Zn 43 (4 O) 3.45 15.5 15.0 15.4 15.3 0.23", "O 81 (InZn3) 3.62 -2.10 -1.92 -1.80 -1.99 0.73", "Zn 51 (4 O) 3.83 19.6 17.8 18.0 18.2 0.65", "Zn 57 (4 O) 3.86 12.4 10.6 10.9 10.9 0.61"]}, "run_times": ["r²SCAN ground state, with core levels and field gradients, in VASP, 2 runs (155 to 156 atoms): 420 to 456 s each on 16 vCPUs (AMD EPYC).", "LAK ground state, with core levels and field gradients, in VASP (155 atoms): 532 s on 16 vCPUs (AMD EPYC).", "HSE06 ground state, with core levels and field gradients, in VASP (155 atoms): 2,505 s on 16 vCPUs (Intel Xeon)."]}